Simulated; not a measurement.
{"formula": "ZrMnAs", "space_group": "P-62m", "property": "magnetic ground state among collinear orders", "method": {"name": "r²SCAN", "program": "dft", "known_error": "On metals of V to Ni other than oxides and halides in our tests, it told rightly whether a magnet has a net moment or is an antiferromagnet in 82 of 96, made strong magnets' net moments 14% too large on average, and gave moments to 13 of 22 that have no magnetic order. Its competing phases and elements may have used any of our builds. Put on one zero, their energies agreed within 0.13 meV per atom in nine of ten, but about one magnetic run in fifty ended in another state."}, "notes": ["The moments are spins alone, and a site's is that within a sphere whose radius is about 0.4 of its atom's shortest bond.", "A label such as As1 counts that element's sites, in the structure's order.", "Plain r²SCAN's moments in the antiferromagnetic metals that we tested were about right where the measured ones are large, but 1 to 2 μB too high where those are about 2 μB or less. Plain r²SCAN also gives moments, small or large, to many metals that have no magnetic order.", "r²SCAN's large moments on Mn made several metals' volumes over 5% too large in our tests."], "caution": "Some of these results are doubtful; see the notes after them.", "structure": {"cell": {"a": 6.815, "c": 3.741}, "sites": [["Zr", "3f", 0.4073, 0, 0], ["Mn", "3g", 0.7533, 0, 0.5], ["As", "1a", 0, 0, 0], ["As", "2d", "1/3", "2/3", 0.5]], "relaxed_in": "r²SCAN", "starting_structure": "a calculated one from the Alexandria database"}, "values": {"magnetic_order": "antiferromagnetic", "kind_of_order_is_decided_in_this_method": true, "net_moment_μB_per_formula_unit": 0.0, "site_moments_μB": {"Zr": [0.29, -0.29, 0.07, -0.07], "Mn": [3.34, -3.34], "As1": [0.03, -0.03]}, "list_of_orders": [{"order": "the ground state's order (spins opposed in none of the Mn–Mn pairs at 2.87 Å, none at 3.81 Å and 2/3 at 4.51 Å)", "energy_meV_per_magnetic_atom": -30}, {"order": "parallel spins", "energy_meV_per_magnetic_atom": 0}, {"order": "spins opposed in 2/3 of the Mn–Mn pairs at 2.87 Å, none at 3.81 Å and 2/3 at 4.51 Å", "energy_meV_per_magnetic_atom": 16.3}, {"order": "spins opposed in 2/3 of the Mn–Mn pairs at 2.87 Å, none at 3.81 Å and 1/3 at 4.51 Å", "energy_meV_per_magnetic_atom": 20}]}, "ground_state": {"method": "r²SCAN", "program": "dft", "energy_above_hull_meV_per_atom": 26}, "notes_on_the_results": {"notes": ["By their coarse meshes of k-points, the list's energies can be several meV off.", "Spins are parallel out to 3.74 Å, and opposed in 2/3 of the Mn–Mn pairs at 4.53 Å and in none at 4.74 Å. The spins form (100) layers 1.5 to 3.0 Å apart, three up and three down.", "This is the lowest state found from nine collinear starts. The list's distances and energies, per Mn, are from rougher runs with fewer k-points, on the structure relaxed from parallel spins. With the two compared states relaxed and with the full k-points, this state lies 44 meV per Mn below parallel spins. The list leaves out further states, from +28 up.", "By our own fit to the orders' energies, the couplings compete. So a non-collinear order, which this search leaves out, may be lower.", "In its magnetic order, a distortion strains the crystal by up to 0.3% and shifts atoms by up to 0.02 Å, which is averaged out in the structure that is given."]}}